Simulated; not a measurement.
{"formula": "Nb5Bi4", "space_group": "I4/m", "property": "orbital make-up of the electronic states", "method": {"name": "r²SCAN, with Löwdin's projections of the states", "program": "our DFT code", "known_error": "In our tests on 61 crystals, our DFT code and VASP agreed within 0.05 eV on a centre and 1 point on a share nine times in ten, but another choice of orbitals often changes a share by 10 to 60% of itself, and typically moves a centre by 0.1 eV, or by 0.3 for an early metal's d and 0.7 for a metal's p."}, "notes": ["Our DFT code projects the states on free atoms' orbitals, made orthogonal by Löwdin's method, and our own script averages over energy, so counts and shares are approximate.", "A shell's centre is the mean energy of the middle 80% of its filled states, over all its element's atoms, and its marks are the means around their 10% and 90% points. Its count includes its share of the bonds, so a formally empty shell has one too.", "Energies are from the Fermi level, and states are counted down to −17 eV. A shell may have gaps between its marks, so its centre is a mean and needn't be a level. Weight in a distant band can pull a mark far out, and the centre too.", "Densities of states are of both spins, and are converged to about 5%, except beside narrow peaks and in dips. Those at the Fermi level are averaged over about 0.1 eV, so beside a steep edge they take in its tail.", "The rest of the states lies in shells that aren't named, such as most elements' outer s, or in no orbital, as between the atoms. Most metals' empty p shells aren't projected on, so their neighbours' counts and shares take in part of that weight.", "These states are calculated without spin–orbit coupling, which would split Bi 6p."], "structure": {"cell": {"a": 10.603, "c": 3.673}, "sites": [["Nb", "2a", 0, 0, 0], ["Nb", "8h", 0.3178, 0.3798, 0], ["Bi", "8h", 0.0575, 0.2948, 0]], "relaxed_in": "r²SCAN", "starting_structure": "a calculated one from the Alexandria database"}, "values": {"filled_shells": {"Nb 4d": {"electrons_per_atom": 4.3, "centre_eV": -1.94, "lower_mark_eV": -4.9, "upper_mark_eV": -0.6}, "Bi 6s": {"electrons_per_atom": 1.7, "centre_eV": -11.3, "lower_mark_eV": -12.2, "upper_mark_eV": -7.0}, "Bi 6p": {"electrons_per_atom": 3.3, "centre_eV": -3.1, "lower_mark_eV": -5.0, "upper_mark_eV": -1.3}}, "states_at_the_fermi_level_per_eV_per_atom": 0.49, "mean_states_per_eV_per_atom_in_ranges_from_the_fermi_level": {"−1.5 to 0 eV": 0.8, "−0.3 to 0 eV": 0.47, "0 to 0.3 eV": 0.48, "0 to 1.5 eV": 0.67}, "shares_at_the_fermi_level_percent": {"Nb 4d": 85, "Bi 6p": 10, "Bi 6s": 1, "the rest": 4}, "states_at_the_fermi_level_per_eV_per_atom_of_its_element": {"Nb 4d": 0.75, "Bi 6s": 0.013, "Bi 6p": 0.1}}, "ground_state": {"method": "r²SCAN", "program": "our DFT code", "energy_above_hull_meV_per_atom": 20, "magnetic_order": "none"}, "notes_on_the_results": {"notes": ["Within 1.5 eV of the Fermi level the density of states, per eV and atom and averaged over about 0.1 eV, is highest (1.28) at the lower end of that range. Within 1.5 eV of the Fermi level it is lowest (0.39) at +0.35 eV."]}, "run_times": {"this_property": ["Our DFT code, r²SCAN single point with density of states (9 atoms, 10×10×10 k-mesh, 19×19×19 k-mesh for the density of states): 84 s on 16 vCPUs (AMD EPYC)."]}}